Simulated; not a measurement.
{"formula": "C11H16N4O2S", "space_group": "P-1", "property": "refractive index and optical absorption", "method": {"name": "r²SCAN+rVV10 by independent particles, moved to HSE06's gap, without excitons, local fields, phonons or spin–orbit coupling", "program": "dft", "known_error": "In our tests on three crystals of molecules or rare-gas atoms the refractive index was 6 to 9% too high, partly because their relaxed cells are denser than the measured ones."}, "notes": ["Local fields, which are strong in a molecule or a molecular ion, would lower the index most along its bonds, and can halve the birefringence, though they hardly changed a carbonate's.", "The onsets rest on HSE06's gap, which is too narrow in such crystals, and leave out excitons, which lower a real edge and so take back much of that error, or reverse it. In our two tests, that gap lay 0.3 and 0.4 eV above the measured edge of absorption.", "Coordinates of k are in the reciprocal axes of the conventional cell.", "The remaining notes are on the crystal's structure and ground state.", "In a crystal of molecules, the gap in r²SCAN+rVV10 was typically 35 to 45% narrower than by G₀W₀ in our tests."], "values": {"refractive_index_at_long_wavelengths": 1.75, "electronic_permittivity": 3.06, "refractive_index_at_589_nm": 1.79, "refractive_index_at_589_nm_by_polarisation": {"at 40° from a": 1.59, "at 46° from c": 1.82, "nearly perpendicular to the ac plane": 1.95}, "birefringence_at_long_wavelengths": 0.308, "birefringence_at_589_nm": 0.354, "abbe_number": 23, "onset_of_direct_absorption_at_1_per_μm_eV": 4.12, "onset_above_band_gap_eV": 0.0, "onset_of_direct_absorption_at_10_per_μm_eV": 4.15, "direct_absorption_at_589_nm_per_μm": 0, "efficiency_of_an_ideal_solar_cell_0.5_μm_thick_by_direct_absorption_percent": 0.0}, "structure": {"cell": {"a": 7.213, "b": 8.885, "c": 11.04, "alpha": 110.45, "beta": 95.23, "gamma": 107.71}, "sites": [["C", "2i", 0.0244, 0.1866, 0.236], ["C", "2i", 0.0423, 0.0875, 0.8743], ["C", "2i", 0.1053, 0.4971, 0.2931], ["C", "2i", 0.121, 0.3654, 0.3299], ["C", "2i", 0.1825, 0.6677, 0.3828], ["C", "2i", 0.2131, 0.4078, 0.4616], ["C", "2i", 0.2687, 0.4203, -0.0047], ["C", "2i", 0.2735, 0.707, 0.5121], ["C", "2i", 0.2895, 0.5788, 0.552], ["C", "2i", 0.3025, 0.1451, 0.6331], ["C", "2i", 0.3083, 0.314, 0.6289], ["H", "2i", 0.0291, 0.4622, 0.1925], ["H", "2i", 0.1702, 0.7679, 0.3516], ["H", "2i", 0.149, 0.0555, 0.61], ["H", "2i", 0.227, 0.3753, 0.6972], ["H", "2i", 0.2773, 0.551, 0.0127], ["H", "2i", 0.3275, 0.1353, 0.3606], ["H", "2i", 0.3174, 0.4107, 0.0877], ["H", "2i", 0.3293, 0.8387, 0.5848], ["H", "2i", 0.3615, 0.3839, 0.9265], ["H", "2i", 0.3896, 0.1306, 0.2177], ["H", "2i", 0.355, 0.6114, 0.6542], ["H", "2i", 0.3811, 0.0865, 0.5613], ["H", "2i", 0.3766, 0.1646, 0.731], ["H", "2i", 0.3539, 0.7991, 0.8754], ["H", "2i", 0.4618, 0.4041, 0.652], ["H", "2i", 0.4408, 0.178, 0.0403], ["O", "2i", 0.2141, 0.2751, 0.4951], ["O", "2i", 0.4605, 0.7518, 0.8758], ["N", "2i", 0.1026, 0.0589, 0.2147], ["N", "2i", 0.1575, 0.881, 0.8384], ["N", "2i", 0.1999, 0.054, 0.9093], ["N", "2i", 0.2925, 0.0653, 0.261], ["S", "2i", 0.012, 0.2842, 0.9187]], "relaxed_in": "r²SCAN+rVV10", "starting_structure": "a measured one from the Crystallography Open Database"}, "ground_state": {"method": "r²SCAN+rVV10", "program": "dft", "energy_above_hull_meV_per_atom": 229, "magnetic_order": "none"}, "notes_on_the_results": {"notes": ["Every transition is moved up by 0.82 eV, which makes the least direct gap 4.12 eV, as in HSE06. That is also its band gap.", "The transition across r²SCAN+rVV10's least direct gap, at the zone-boundary point k = (0, 0.5, −0.5), is weak: its Kane energy 2|p|²/m is 0.94 eV, as a mean over polarisations. The first transition at that point whose mean Kane energy is 1 eV or more lies 0.84 eV higher. But absorption is strong just above that gap, so the transition across the least direct gap doesn't describe the edge.", "Some polarisation reaches 1 per μm at 4.12 eV, and at 4.78 eV all of them do, a spread of 0.67 eV. The first polarisation lies at 59° from c and the last at 26° from a, 84° apart. In between, the strongest absorption falls back to 0.33 per μm, at 4.35 eV.", "Up to 11 eV, the mean ε₂, smoothed by 0.1 eV, has peaks of 1.5 at 4.5 eV, 4.0 at 5.8 eV, 1.9 at 6.7 eV and 1.6 at 8.2 eV.", "The remaining notes are on the crystal's structure and ground state.", "Its volume ends 9% smaller than in the measured structure from which it began. The calculation leaves out thermal and zero-point expansion."]}, "run_times": {"this_property": ["HSE06 single point with band energies (68 atoms, 12 k-points, bands at 6 k-points): 23 s on 32 vCPUs (AMD EPYC).", "r²SCAN+rVV10 single point with independent-particle optics (68 atoms, 36 k-points, 254 bands, k·p interpolation between the k-points): 44 s on 16 vCPUs (AMD EPYC).", "r²SCAN+rVV10 single point with independent-particle optics (68 atoms, 36 k-points, 1 k-point for the optics, 93 empty bands): 38 s on 16 vCPUs (AMD EPYC).", "Together these used 34 vCPU-minutes."]}}